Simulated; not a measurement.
{"formula": "Nb2Ni3S8", "space_group": "Pbam", "property": "refractive index and optical absorption", "method": {"name": "r²SCAN by independent particles, moved to HSE06's gap, without excitons, local fields, phonons or spin–orbit coupling", "program": "dft", "known_error": "In our tests on 54 crystals with direct gaps over 1.2 eV, it missed the refractive index measured below the gap by 3% on average, while Abbe numbers were about a quarter too high, and absorption near the edge was often only half the measured."}, "notes": ["The onsets share the error of HSE06's gap. In our tests on eight compounds of Cr, Fe, Co or Ni without moments, HSE06's gap was always wider than the measured one, by 0.5 to 2.3 eV, about as much as it lay above plain r²SCAN's."], "caution": "The crystal's structure or ground state is in some doubt; see the notes after the results.", "values": {"refractive_index_at_long_wavelengths": 3.7, "electronic_permittivity": 13.7, "refractive_index_at_589_nm": 3.64, "refractive_index_at_589_nm_by_polarisation": {"along a": 3.42, "along b": 3.31, "along c": 4.14}, "birefringence_at_long_wavelengths": 0.221, "birefringence_at_589_nm": 0.824, "abbe_number": null, "onset_of_direct_absorption_at_1_per_μm_eV": 1.07, "onset_above_band_gap_eV": 0.23, "onset_of_direct_absorption_at_10_per_μm_eV": 1.26, "direct_absorption_at_589_nm_per_μm": 29, "efficiency_of_an_ideal_solar_cell_0.5_μm_thick_by_direct_absorption_percent": 22.6}, "structure": {"cell": {"a": 10.369, "b": 14.232, "c": 3.332}, "sites": [["Ni", "2a", 0, 0, 0], ["Ni", "4g", 0.1482, 0.267, 0], ["Nb", "4h", 0.1878, 0.8742, 0.5], ["S", "4g", 0.0138, 0.8451, 0], ["S", "4g", 0.2119, 0.0004, 0], ["S", "4h", 0.0791, 0.3594, 0.5], ["S", "4h", 0.2326, 0.7079, 0.5]], "relaxed_in": "r²SCAN", "starting_structure": "a calculated one from the Open Quantum Materials Database"}, "ground_state": {"method": "r²SCAN", "program": "dft", "energy_above_hull_meV_per_atom": 0, "magnetic_order": "none"}, "notes_on_the_results": {"notes": ["Every transition is moved up by 0.41 eV, which makes the least direct gap 1.05 eV, as in HSE06. The band gap in HSE06 is 0.84 eV, and without phonons nothing is absorbed between the two.", "The transition across r²SCAN's least direct gap, at Γ, is forbidden or nearly so: its Kane energy 2|p|²/m is under 0.01 eV. The first transition at that point whose mean Kane energy is 1 eV or more lies 2.20 eV higher.", "Some polarisation reaches 1 per μm at 1.05 eV, and at 1.19 eV all of them do, a spread of 0.14 eV. By axis, it is first reached at 1.05 eV along a, 1.11 eV along b and 1.19 eV along c.", "Up to 8 eV, the mean ε₂, smoothed, has peaks of 11 at 1.5 eV, 11 at 2.5 eV and 8.2 at 5.1 eV.", "Light of 589 nm lies above the direct gap, so the index there is the real part of a complex one, which we haven't tested and which can change fast with the wavelength. The mean index doesn't rise from 656 nm to 486, where it is 3.84 and 3.24, so it has no Abbe number.", "Sunlight (AM1.5G) offers 52.5 mA/cm² above the band gap of 0.84 eV, of which a film 500 nm thick on a mirror, with no reflection at its front, absorbs 44.7 by direct transitions. With only the radiative loss of a perfect absorber with that gap, a film's efficiency would be 22.6%.", "The remaining notes are on the crystal's structure and ground state.", "In r²SCAN, a gap as narrow as this crystal's is often half the real one, or less."]}, "run_times": {"this_property": ["HSE06 single point with band energies (26 atoms, 32 k-points, bands at 7 k-points): 64 s on 32 vCPUs (AMD EPYC).", "HSE06 single point (26 atoms, 32 k-points): 2.6 min on 32 vCPUs (AMD EPYC).", "r²SCAN single point with independent-particle optics, 2 runs (26 atoms, 72 k-points): 28 s (1 k-point for the optics, 86 empty bands) and 15 min (146 empty bands) on 16 vCPUs (AMD EPYC).", "Together these used 6.0 vCPU-hours."]}}